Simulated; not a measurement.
{"formula": "ScAu2", "space_group": "I4/mmm", "property": "orbital make-up of the electronic states", "method": {"name": "r²SCAN, with Löwdin's projections of the states", "program": "our DFT code", "known_error": "In our tests on 61 crystals, our DFT code and VASP agreed within 0.05 eV on a centre and 1 point on a share nine times in ten, but another choice of orbitals often changes a share by 10 to 60% of itself, and typically moves a centre by 0.1 eV, or by 0.3 for an early metal's d and 0.7 for a metal's p."}, "notes": ["Our DFT code projects the states on free atoms' orbitals, made orthogonal by Löwdin's method, and our own script averages over energy, so counts and shares are approximate.", "A shell's centre is the mean energy of the middle 80% of its filled states, over all its element's atoms, and its marks are the means around their 10% and 90% points. Its count includes its share of the bonds, so a formally empty shell has one too.", "Energies are from the Fermi level, and states are counted down to −12 eV, or −17 for Sc 3d. A shell may have gaps between its marks, so its centre is a mean and needn't be a level. Weight in a distant band can pull a mark far out, and the centre too.", "Densities of states are of both spins, and are converged to about 5%, except beside narrow peaks and in dips. Those at the Fermi level are averaged over about 0.1 eV, so beside a steep edge they take in its tail.", "The d shell of Sc is wide enough to take in part of the neighbours' states, so its weight in the filled states and at the Fermi level can be too high.", "These states are calculated without spin–orbit coupling, which would split Au 5d."], "caution": "Some of these results are doubtful; see the notes after them.", "structure": {"cell": {"a": 3.542, "c": 8.757}, "sites": [["Sc", "2a", 0, 0, 0], ["Au", "4e", 0, 0, 0.3368]], "relaxed_in": "r²SCAN", "starting_structure": "a calculated one from the Materials Project"}, "values": {"filled_shells": {"Sc 3d": {"electrons_per_atom": 1.9, "centre_eV": -2.65, "lower_mark_eV": -6.2, "upper_mark_eV": -0.4}, "Au 5d": {"electrons_per_atom": 9.6, "centre_eV": -4.92, "lower_mark_eV": -6.3, "upper_mark_eV": -3.4}}, "states_at_the_fermi_level_per_eV_per_atom": 0.34, "mean_states_per_eV_per_atom_in_ranges_from_the_fermi_level": {"−1.5 to 0 eV": 0.36, "−0.3 to 0 eV": 0.34, "0 to 0.3 eV": 0.33, "0 to 1.5 eV": 0.41}, "shares_at_the_fermi_level_percent": {"Sc 3d": 47, "Au 5d": 6, "the rest": 47}, "states_at_the_fermi_level_per_eV_per_atom_of_its_element": {"Sc 3d": 0.48, "Au 5d": 0.028}}, "ground_state": {"method": "r²SCAN", "program": "our DFT code", "energy_above_hull_meV_per_atom": 0, "magnetic_order": "none"}, "notes_on_the_results": {"notes": ["Within 1.5 eV of the Fermi level the density of states, per eV and atom and averaged over about 0.1 eV, is highest (1.09) at the upper end of that range. Within 1.5 eV of the Fermi level it is lowest (0.20) at +0.75 eV.", "The rest of the states lies in shells that aren't named, such as most elements' outer s, or in no orbital, as between the atoms. At the Fermi level it is so large that the named shells are a poor description. Most metals' empty p shells aren't projected on, so their neighbours' counts and shares take in part of that weight."]}, "run_times": {"this_property": ["Our DFT code, r²SCAN single point with density of states (3 atoms, 11×11×11 k-mesh, 20×20×20 k-mesh for the density of states): 9 s on 4 vCPUs (AMD EPYC)."]}}